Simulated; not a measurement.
{"material": "amorphous SiO₂/largely crystalline HfO₂ with an oxide layer of 50% Dy and 50% Nd", "family": "dipole layers between amorphous silica and largely crystalline hafnia", "design": {"dopant": "Dy", "codopant": "Nd", "share": 50}, "added_cations_1e14_per_cm2": {"Dy": 3.63, "Nd": 3.63}, "method": "Learned potentials made this structure. NEP89 quenched the two films, and PET-MAD relaxed them, and then, with every mass set to 25 u, melted the middle of the stack at 5000 K, held it at 3200 K for 4.5 ps, cooled it to 1400 K in 9 ps and then to 100 K, and relaxed it. r²SCAN in our DFT code at 500 eV (PAW, Γ point, dipole correction) then relaxed it for up to 12 steps, towards 0.12 eV/Å. Atoms tagged 0 stayed where the potentials put them, and those tagged 2 moved as one body. The undoped stacks' and crystalline oxides' values were calculated beforehand in our DFT code, with the same PAW files. A threshold shift is the vacuum step of a blank, which is the same stack with a layer of HfO₂, less this stack's. The learned potential is poor for open 4f shells, so it melted Y in place of Dy, and only the DFT relaxation tells the two apart. There Dy is trivalent, with its 4f electrons held in the core, so their levels are left out of the gap. The learned potential is poor for open 4f shells, so it melted La in place of Nd, and only the DFT relaxation tells the two apart. There Nd is trivalent, with its 4f electrons held in the core, so their levels are left out of the gap.", "check_against_measurements": "This method missed its check: for six elements, differences between mean shifts were 0.32 V off, where 0.25 was allowed and predicting no change gives 0.44. That supports a large change's direction, and not its size. The other quantities are unchecked. Measured with Dy alone, in other stacks: about −0.25 V from a 1 nm cap, of which an unknown share reached the interface (Van Elshocht et al., Journal of Vacuum Science and Technology B 27, 209, 2009). No measured shift was compared for Nd.", "limits": "There is no silicon channel, gate metal or fixed charge, and the layer was put at the interface by hand. The potentials have no explicit long-range electrostatics. PET-MAD's energies favour large dipoles more than r²SCAN's do, so it probably exaggerates differences between layers. The slab's free faces can set its gap. The melt's height is fixed by an assumed volume for each oxide, which the added thickness mostly repeats.", "note": "This is one small glass. Its step scatters from glass to glass by 0.6 to 1.2 V, depending on the layer, so only the mean of many is a prediction. A state's shares are as our DFT code divides it among the atoms, and another division would give other shares.", "caution": "Some of these results are doubtful; see the notes after them.", "zero_of_the_shifts": "The blank only adds HfO₂ to HfO₂, which should shift nothing, yet its vacuum step lies 0.26 ± 0.05 V from that of the stack with no layer, for an unknown cause. So the zero of these shifts is unsure by about that much, and those from the blank were mostly more negative than the measured ones.", "threshold_shift_of_all_cells_V": {"mean": -0.592, "standard_error": 0.069, "cells": 128, "mean_from_the_stack_with_no_layer": -0.327}, "r2SCAN": {"vacuum_step_hafnia_less_silica_eV": -0.74, "slab_gap_eV": 4.315, "highest_filled_state_shares": {"O": 0.94, "Si": 0.01, "Hf": 0.02, "Dy": 0.01, "Nd": 0.02}, "lowest_empty_state_shares": {"O": 0.39, "Si": 0.0, "Hf": 0.61, "Dy": 0.0, "Nd": 0.0}, "threshold_shift_V": -0.853, "largest_force_left_eV_per_angstrom": 0.07, "dopants": {"Dy": {"effective_coordination_number": 6.07, "oxygen_bond_angstrom": 2.287, "share_of_its_oxygens_on_Si": 0.17, "share_of_its_oxygens_on_Hf": 0.79}, "Nd": {"effective_coordination_number": 4.65, "oxygen_bond_angstrom": 2.347, "share_of_its_oxygens_on_Si": 0.33, "share_of_its_oxygens_on_Hf": 0.47}}, "Si_O_Si_bridges": 46, "oxygens_on_one_Si": 4, "O_O_bonds": 0}, "structure_from_the_learned_potentials": {"cell_angstrom": [10.5, 10.5, 29.0], "elements": "O O O Si O O Si O O Si Si Si O O Si Si O Si O Si O Si Si Si O O Si O Si O O O Si Si O O Si O O Si O O Si O O O O O O O O O O Si O Si Si O O Si O O O O O O O O Si O O O O O O O Hf Hf Hf Hf Hf Hf O Hf O Hf O O O O Hf O Hf O O O Hf O O Hf O O O O O O Hf Hf O O O O Hf Hf O O O O O O O O O O Hf O O O O O Hf Hf Hf Hf O Hf O Hf O O O O O Hf O O O Dy O Nd O O O O Nd Dy Nd O Nd O Dy Dy O O", "tags": "10010000100000111011110111110010001010000100001011110011000110000111010121122221211111121222112222112211111121212121211121222121221122221212122111111111111111111111", "positions_angstrom": [[1.27, 10.432, 12.61], [1.394, 6.51, 7.347], [8.62, 4.161, 5.09], [0.37, 6.432, 10.941], [8.257, 10.079, 8.63], [5.277, 7.773, 5.562], [3.845, 8.242, 6.13], [9.301, 0.424, 6.528], [5.04, 8.337, 10.075], [4.896, 7.31, 8.84], [1.675, 0.043, 8.716], [8.517, 4.153, 8.218], [9.757, 8.275, 7.261], [2.667, 0.768, 7.679], [8.45, 10.208, 10.288], [6.955, 2.168, 10.935], [4.037, 2.224, 9.831], [6.628, 7.547, 6.416], [4.247, 5.927, 9.471], [2.605, 0.116, 11.758], [3.224, 1.581, 12.196], [9.064, 8.409, 12.497], [4.367, 3.67, 6.133], [4.776, 8.318, 11.697], [9.745, 0.472, 10.987], [10.103, 5.044, 11.325], [8.5, 4.631, 11.212], [10.403, 7.459, 12.15], [2.022, 5.938, 5.965], [6.277, 7.185, 7.983], [7.193, 0.579, 10.847], [3.202, 4.806, 5.998], [3.911, 0.792, 6.668], [8.727, 9.536, 7.179], [6.515, 2.631, 9.436], [3.847, 7.892, 7.734], [10.254, 0.555, 12.583], [3.892, 2.138, 5.71], [4.679, 3.568, 7.722], [0.535, 7.675, 8.068], [0.061, 2.708, 6.259], [8.235, 3.021, 11.397], [7.195, 4.681, 5.76], [7.486, 8.92, 6.348], [1.434, 8.998, 8.312], [0.747, 5.16, 5.248], [9.361, 9.832, 13.268], [3.81, 9.864, 5.887], [0.037, 7.08, 9.505], [5.675, 2.473, 11.918], [8.444, 8.742, 11.018], [3.687, 4.205, 11.57], [7.202, 4.192, 7.298], [10.064, 4.243, 5.91], [6.044, 8.465, 12.592], [3.523, 5.706, 10.908], [5.148, 2.332, 8.65], [7.341, 6.294, 5.699], [0.371, 0.977, 8.514], [4.141, 2.629, 11.384], [2.242, 0.118, 10.197], [2.702, 7.331, 5.375], [9.688, 4.899, 7.361], [8.979, 2.593, 8.335], [5.714, 4.137, 5.282], [1.958, 6.097, 10.957], [1.454, 4.06, 18.139], [8.214, 4.896, 9.62], [9.943, 1.676, 7.383], [4.256, 6.711, 11.96], [5.21, 1.019, 7.664], [3.613, 9.397, 12.034], [9.991, 0.661, 23.91], [1.115, 9.097, 18.248], [4.616, 4.109, 18.054], [1.241, 3.054, 21.894], [2.994, 4.471, 22.375], [1.241, 1.808, 23.482], [8.247, 7.053, 23.485], [9.89, 5.1, 18.208], [6.493, 4.472, 22.375], [8.03, 2.864, 19.824], [5.538, 4.622, 14.911], [8.3, 7.928, 19.759], [2.954, 9.185, 16.366], [2.982, 5.469, 18.392], [0.999, 6.563, 18.164], [8.253, 8.302, 21.902], [9.946, 4.483, 16.316], [1.243, 5.582, 22.095], [9.994, 9.717, 22.388], [1.245, 8.303, 21.902], [1.433, 2.876, 19.76], [9.971, 6.782, 20.194], [9.997, 8.35, 23.864], [2.993, 8.351, 23.858], [8.242, 1.806, 23.48], [2.991, 3.104, 23.85], [1.11, 4.533, 14.148], [4.571, 7.915, 16.355], [9.992, 3.102, 23.855], [4.742, 0.333, 22.091], [9.992, 9.414, 20.216], [8.517, 1.224, 18.81], [6.518, 6.936, 19.958], [6.534, 7.778, 15.857], [4.806, 8.077, 19.8], [1.384, 7.89, 16.614], [4.744, 5.586, 22.087], [0.967, 1.364, 18.481], [6.49, 3.103, 23.846], [4.798, 1.435, 18.013], [2.991, 9.72, 22.384], [6.568, 0.18, 18.416], [2.998, 5.909, 23.903], [6.42, 4.187, 20.22], [8.245, 0.329, 22.096], [9.995, 3.826, 20.03], [3.061, 1.694, 19.967], [3.106, 2.907, 15.46], [2.992, 0.663, 23.906], [6.84, 0.384, 16.421], [1.24, 0.331, 22.097], [4.74, 3.059, 21.892], [6.492, 9.72, 22.383], [8.231, 9.206, 18.108], [6.494, 5.909, 23.902], [6.517, 9.447, 20.225], [8.248, 3.054, 21.894], [8.245, 5.582, 22.091], [9.981, 10.487, 18.295], [4.714, 2.808, 19.689], [4.741, 1.809, 23.476], [4.746, 7.055, 23.481], [9.993, 5.907, 23.907], [9.994, 4.469, 22.38], [8.093, 3.927, 18.163], [1.244, 7.054, 23.486], [10.005, 0.006, 16.348], [6.495, 8.351, 23.855], [3.018, 4.239, 20.202], [4.744, 8.308, 21.899], [6.49, 0.662, 23.904], [1.114, 7.866, 19.901], [8.475, 6.529, 18.155], [7.743, 5.41, 12.379], [8.322, 7.676, 13.721], [6.31, 6.676, 13.832], [4.3, 7.224, 14.539], [9.737, 5.666, 14.326], [4.971, 9.29, 18.152], [2.964, 6.881, 19.85], [6.371, 1.658, 19.923], [3.06, 9.39, 20.224], [0.786, 2.605, 15.475], [3.005, 0.079, 18.396], [3.297, 5.116, 14.375], [10.225, 1.859, 13.482], [5.24, 2.575, 15.957], [4.716, 6.757, 18.053], [6.533, 5.487, 18.341], [8.271, 9.258, 15.698], [10.335, 7.594, 15.51], [2.812, 6.406, 16.453]]}, "structure_after_r2SCAN": {"cell_angstrom": [10.5, 10.5, 29.0], "elements": "O O O Si O O Si O O Si Si Si O O Si Si O Si O Si O Si Si Si O O Si O Si O O O Si Si O O Si O O Si O O Si O O O O O O O O O O Si O Si Si O O Si O O O O O O O O Si O O O O O O O Hf Hf Hf Hf Hf Hf O Hf O Hf O O O O Hf O Hf O O O Hf O O Hf O O O O O O Hf Hf O O O O Hf Hf O O O O O O O O O O Hf O O O O O Hf Hf Hf Hf O Hf O Hf O O O O O Hf O O O Dy O Nd O O O O Nd Dy Nd O Nd O Dy Dy O O", "tags": "10010000100000111011110111110010001010000100001011110011000110000111010121122221211111121222112222112211111121212121211121222121221122221212122111111111111111111111", "positions_angstrom": [[1.291, 10.344, 12.584], [1.394, 6.51, 7.347], [8.62, 4.161, 5.09], [0.412, 6.347, 10.86], [8.257, 10.079, 8.63], [5.277, 7.773, 5.562], [3.845, 8.242, 6.13], [9.301, 0.424, 6.528], [5.019, 8.334, 10.066], [4.896, 7.31, 8.84], [1.675, 0.043, 8.716], [8.517, 4.153, 8.218], [9.757, 8.275, 7.261], [2.667, 0.768, 7.679], [8.464, 10.157, 10.276], [6.973, 2.1, 10.91], [4.029, 2.21, 9.81], [6.628, 7.547, 6.416], [4.292, 5.883, 9.41], [2.633, 0.051, 11.75], [3.245, 1.523, 12.171], [9.123, 8.315, 12.404], [4.367, 3.67, 6.133], [4.798, 8.255, 11.696], [9.772, 0.411, 10.944], [10.171, 4.941, 11.232], [8.571, 4.52, 11.176], [10.468, 7.371, 12.068], [2.022, 5.938, 5.965], [6.277, 7.185, 7.983], [7.202, 0.51, 10.856], [3.202, 4.806, 5.998], [3.911, 0.792, 6.668], [8.727, 9.536, 7.179], [6.528, 2.585, 9.421], [3.847, 7.892, 7.734], [10.282, 0.482, 12.539], [3.892, 2.138, 5.71], [4.679, 3.568, 7.722], [0.535, 7.675, 8.068], [0.061, 2.708, 6.259], [8.285, 2.919, 11.334], [7.195, 4.681, 5.76], [7.486, 8.92, 6.348], [1.434, 8.998, 8.312], [0.747, 5.16, 5.248], [9.384, 9.741, 13.182], [3.81, 9.864, 5.887], [0.019, 7.031, 9.462], [5.694, 2.434, 11.882], [8.49, 8.663, 10.938], [3.716, 4.162, 11.544], [7.202, 4.192, 7.298], [10.064, 4.243, 5.91], [6.105, 8.368, 12.534], [3.552, 5.648, 10.832], [5.148, 2.332, 8.65], [7.341, 6.294, 5.699], [0.371, 0.977, 8.514], [4.153, 2.577, 11.368], [2.268, 0.079, 10.188], [2.702, 7.331, 5.375], [9.688, 4.899, 7.361], [8.979, 2.593, 8.335], [5.714, 4.137, 5.282], [1.991, 6.021, 10.827], [1.497, 3.852, 17.788], [8.2, 4.872, 9.624], [9.943, 1.676, 7.383], [4.269, 6.649, 11.875], [5.21, 1.019, 7.664], [3.645, 9.343, 12.05], [10.04, 0.424, 23.583], [1.164, 8.912, 17.941], [4.669, 3.912, 17.746], [1.291, 2.817, 21.567], [3.043, 4.234, 22.049], [1.291, 1.571, 23.155], [8.296, 6.816, 23.158], [9.921, 4.961, 17.949], [6.543, 4.235, 22.048], [8.081, 2.685, 19.502], [5.687, 4.536, 14.861], [8.329, 7.737, 19.422], [3.011, 9.031, 16.087], [3.021, 5.273, 18.091], [1.069, 6.371, 17.851], [8.302, 8.065, 21.576], [9.977, 4.384, 16.03], [1.292, 5.344, 21.768], [10.043, 9.48, 22.061], [1.294, 8.066, 21.575], [1.477, 2.68, 19.432], [10.003, 6.546, 19.827], [10.046, 8.112, 23.538], [3.042, 8.114, 23.531], [8.292, 1.569, 23.153], [3.04, 2.867, 23.524], [1.24, 4.463, 13.921], [4.628, 7.771, 16.118], [10.041, 2.865, 23.529], [4.791, 0.096, 21.764], [10.031, 9.185, 19.893], [8.575, 1.044, 18.513], [6.565, 6.73, 19.608], [6.597, 7.611, 15.691], [4.846, 7.87, 19.488], [1.463, 7.722, 16.311], [4.794, 5.348, 21.76], [1.013, 1.175, 18.167], [6.54, 2.865, 23.519], [4.847, 1.25, 17.734], [3.04, 9.482, 22.057], [6.617, 0.011, 18.132], [3.047, 5.671, 23.577], [6.464, 3.992, 19.882], [8.294, 0.092, 21.769], [10.05, 3.645, 19.731], [3.1, 1.501, 19.651], [3.212, 2.791, 15.192], [3.042, 0.426, 23.58], [6.856, 0.293, 16.125], [1.29, 0.094, 21.77], [4.789, 2.822, 21.565], [6.542, 9.483, 22.057], [8.263, 9.047, 17.781], [6.544, 5.672, 23.576], [6.579, 9.237, 19.904], [8.298, 2.817, 21.567], [8.294, 5.345, 21.765], [10.032, 10.299, 17.987], [4.763, 2.611, 19.385], [4.79, 1.572, 23.149], [4.795, 6.818, 23.155], [10.043, 5.67, 23.581], [10.044, 4.232, 22.053], [8.158, 3.761, 17.854], [1.294, 6.817, 23.159], [10.046, -0.165, 16.064], [6.545, 8.114, 23.529], [3.056, 4.037, 19.872], [4.793, 8.07, 21.573], [6.54, 0.425, 23.577], [1.149, 7.658, 19.578], [8.511, 6.376, 17.802], [7.872, 5.264, 12.392], [8.376, 7.558, 13.593], [6.406, 6.523, 13.738], [4.379, 7.085, 14.313], [9.84, 5.569, 14.103], [5.021, 9.116, 17.863], [2.996, 6.671, 19.557], [6.426, 1.466, 19.623], [3.107, 9.18, 19.9], [0.898, 2.629, 15.28], [3.041, -0.104, 18.094], [3.426, 4.968, 14.213], [10.238, 1.792, 13.413], [5.323, 2.44, 15.771], [4.731, 6.566, 17.775], [6.573, 5.306, 17.967], [8.282, 9.17, 15.436], [10.444, 7.466, 15.193], [2.866, 6.217, 16.149]]}, "notes_on_the_results": {"known_limit": "Where our DFT code holds a lanthanide's 4f shell in the core, it uses pslibrary's PAW files with an added f projector. That projector was set by agreement with VASP, so a repeat in VASP isn't wholly independent. "}, "run_times": ["melt and quench of 2 cells with the learned potential PET-MAD, 64 runs (164 atoms): 3,372 to 6,911 s each on 4 vCPUs (AMD EPYC).", "r²SCAN relaxation in our DFT code, 128 runs (164 atoms): 130 to 1,704 s each on 16 vCPUs (AMD EPYC, Intel Xeon).", "HSE06 single point in our DFT code, 4 runs (164 atoms): 450 to 790 s each on 16 vCPUs (AMD EPYC)."]}